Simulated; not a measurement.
{"formula": "Ga2O3", "space_group": "R-3c", "property": "a dopant's or impurity's charge states, levels and formation energy", "of": {"defect": "Na on Ga's site"}, "series": ["Guests on Ga's site in Ga2O3 (R-3c)", "Na on Ga's site in different crystals"], "results": {"r²SCAN": {"method": {"name": "r²SCAN supercell at one k-point, searched from several starting structures in PBEsol, corrected for its size, and set against HSE06's band edges, with the energies of the states that are stable or nearly so from a larger supercell of 190 atoms", "program": "VASP 6.6.1 for the supercells and the alignment of the band edges, and our DFT code for the host's permittivities, gap in HSE06 and competing phases, with our own scripts for the search, the relaxations and the size correction", "known_error": "As it's run here, against 16 measured levels of s and p elements on a site (12 in Si or Ge), this method was 0.09 eV off on average, or 7% of the gap (34% at worst), where guessing mid-gap is 31% off. That passed our mark. It gave no value for 2 more. The tests of the method as it's run here weren't blind: the calculation, and our rules for which values count, were refined after results on those cases had been seen, though nothing was fitted to them. Localised holes have come out as much as 0.8 eV too deep, which for Zn in Ga₂O₃ was 108% of the measured depth. Formation energies were checked only for 8 interstitial 3d metals in Si, and were 0.43 eV (16%) from measured ones on average, and mostly too low.", "formation_energies": "They are VASP's, all raised by 0.01 eV, which is our DFT code's difference from it on single points at a charge of −2, each with its own elements. That is because VASP's PAW files here are lighter."}, "values": {"host_band_gap_in_HSE06_eV": 4.64, "stable_charges": [2, -1, -2], "further_charges_may_be_stable": true, "transition_levels": [{"charges": "+2/-1", "above_valence_band_eV": null, "below_conduction_band_eV": null}, {"charges": "-1/-2", "rests_on": "the carrier's orbital in the distorted cell without it, which avoids self-interaction", "above_valence_band_eV": 1.74, "below_conduction_band_eV": 2.9, "kind": "hole localised at the defect"}], "formation_energy_with_fermi_level_at_valence_band_top_eV": {"+2": 3.65, "0": 4.96, "-1": 5.57, "-2": 7.31}, "formation_energy_with_fermi_level_in_mid_gap_eV": 2.67, "growth_for_these_energies": {"favours_the_defect": "most", "chemical_potentials_from_elements_at_0_K_eV": {"Na": -2.51, "Ga": -3.53}, "in_equilibrium_with": ["O₂ gas at 1000 K and 1 bar", "solid NaGaO₂ from the Materials Project"]}, "unpaired_electrons": {"+2": 0, "-1": 1, "-2": 0}, "capture_of_a_carrier": {"charge_before": -1, "captures": "electron", "zero_phonon_line_eV": 2.9, "relaxation_energy_eV": 1.22, "mean_phonon_energy_meV": 64, "huang_rhys_factor": 19.2, "classical_barrier_to_nonradiative_capture_eV": 0.57, "emission_peak_if_radiative_eV": 1.68, "emission_width_at_300_K_eV": 0.71}}, "bader_charges": {"method": "Bader's partition of r²SCAN's density in our DFT code, on VASP's structures and spins, in units of e. They are usually much smaller than formal charges.", "by_the_cell's_charge": {"+2": {"guest": 0.86, "atom_that_it_replaces": 2.01, "nearest_neighbours": [{"element": "O", "count": 6, "mean_charge": -1.03, "in_the_perfect_crystal": -1.34}]}, "−2": {"guest": 0.85, "atom_that_it_replaces": 2.01, "nearest_neighbours": [{"element": "O", "count": 6, "mean_charge": -1.36, "in_the_perfect_crystal": -1.34}]}}}, "second_code": {"method": "Our DFT code repeated the stable states in r²SCAN as single points on VASP's structures and spins, with its own PAW files and its own energies of the elements. It then searched each for a lower electronic state, with the spin free and the atoms held. The structures, the band edges, any change in a larger supercell and any hydrogen-like estimate are taken from the first calculation, so those aren't checked. For a localised carrier only the closed shell at its structure was repeated, since its energy is taken from that.", "levels_above_valence_band": {"(−1/−2)": {"VASP_eV": 1.74, "dft_eV": 1.72, "difference_as_percent_of_the_gap": -0.5}}, "formation_energy_from_the_elements_in_mid_gap": {"VASP_eV": 3.68, "dft_eV": 3.69, "difference_as_percent": 0.2}, "search_by_charge": {"+2": "It found no state more than 0.05 eV lower.", "−2": "It found no state more than 0.05 eV lower."}}}, "HSE06": {"method": {"name": "HSE06 supercell at one k-point, with the atoms relaxed from where r²SCAN left them after a search in PBEsol, and also from where the other hybrid did, and corrected for its size, with r²SCAN's changes of energy in a larger supercell of 190 atoms", "program": "Our DFT code, after the semilocal runs in VASP 6.6.1, with our own scripts for the search, the relaxations and the size correction", "known_error": "As it's run here, against 18 measured levels of s and p elements on a site (13 in Si or Ge), this method was 0.08 eV off on average, or 9% of the gap (36% at worst), and mostly too high, where guessing mid-gap is 32% off. That passed our mark. The tests of the method as it's run here weren't blind: the calculation, and our rules for which values count, were refined after results on those cases had been seen, though nothing was fitted to them. It usually binds a localised hole less deeply than the study in r²SCAN does."}, "values": {"host_band_gap_eV": 4.64, "stable_charges": [2, 1, 0, -1, -2], "further_charges_may_be_stable": true, "transition_levels": [{"charges": "+2/+1", "above_valence_band_eV": 0.72, "below_conduction_band_eV": 3.92}, {"charges": "+1/0", "above_valence_band_eV": 0.86, "below_conduction_band_eV": 3.78}, {"charges": "0/-1", "above_valence_band_eV": 1.26, "below_conduction_band_eV": 3.38}, {"charges": "-1/-2", "above_valence_band_eV": 1.27, "below_conduction_band_eV": 3.37}], "capture_of_a_carrier": {"charge_before": -1, "captures": "electron", "zero_phonon_line_eV": 3.37, "relaxation_energy_eV": 1.33, "mean_phonon_energy_meV": 63, "huang_rhys_factor": 21.1, "classical_barrier_to_nonradiative_capture_eV": 0.78, "emission_peak_if_radiative_eV": 2.04, "emission_width_at_300_K_eV": 0.74}}}, "DD-RSH-CAM": {"method": {"name": "DD-RSH-CAM supercell at one k-point, with the atoms relaxed from where r²SCAN left them after a search in PBEsol, and corrected for its size, with r²SCAN's changes of energy in a larger supercell of 190 atoms", "program": "Our DFT code, after the semilocal runs in VASP 6.6.1, with our own scripts for the search, the relaxations and the size correction", "known_error": "As it's run here, against 16 measured levels of s and p elements on a site (13 in Si or Ge), this method was 0.10 eV off on average, or 10% of the gap (42% at worst), and mostly too high, where guessing mid-gap is 31% off. That passed our mark. It gave no value for 2 more. The tests of the method as it's run here weren't blind: the calculation, and our rules for which values count, were refined after results on those cases had been seen, though nothing was fitted to them. Localised holes have come out over 1 eV too deep, which for Li in MgO is over 150% of the measured depth."}, "values": {"host_band_gap_eV": 5.89, "stable_charges": [3, 2, 1, 0, -1, -2], "further_charges_may_be_stable": true, "transition_levels": [{"charges": "+3/+2", "above_valence_band_eV": 1.4, "below_conduction_band_eV": 4.49}, {"charges": "+2/+1", "above_valence_band_eV": 1.65, "below_conduction_band_eV": 4.25}, {"charges": "+1/0", "above_valence_band_eV": 1.8, "below_conduction_band_eV": 4.1}, {"charges": "0/-1", "above_valence_band_eV": 1.99, "below_conduction_band_eV": 3.9}, {"charges": "-1/-2", "above_valence_band_eV": 2.29, "below_conduction_band_eV": 3.6}]}}}, "formation_energy_from_the_elements_in_mid_gap": {"about": "The guest comes from its element at 0 K, and any atom that it replaces returns to its own, so no compound limits their chemical potentials. The Fermi level is in the middle of HSE06's gap, and each method has its own lowest charge there. The elements have r²SCAN's structures and magnetic orders in each method, but for weak moments and moves worth under 0.05 eV, and any change that r²SCAN found in a larger supercell is added in each. Unless it's noted otherwise, the r²SCAN and rev-vdW-DF2 values are VASP's, shifted by our DFT code's difference from it on single points in r²SCAN. The HSE06 value comes from the same code and supercells as its levels, with no dispersion forces. The rev-vdW-DF2 value comes from single points in VASP on r²SCAN's structures and spins, at each charge within 0.5 eV of the lowest in r²SCAN. HSE06's and rev-vdW-DF2's formation energies haven't been checked against measurements.", "r²SCAN": {"program": "VASP, shifted towards our DFT code", "charge": -2, "energy_eV": 3.69}, "HSE06": {"program": "our DFT code", "charge": -2, "energy_eV": 3.78, "by_charge_with_fermi_level_at_valence_band_top_eV": {"+2": 4.31, "+1": 5.03, "0": 5.89, "−1": 7.15, "−2": 8.42}}, "rev-vdW-DF2": {"program": "VASP, shifted towards our DFT code", "charge": -2, "energy_eV": 3.66}, "agreement": {"on_the_sign": "they agree", "spread_eV": 0.12, "spread_as_percent_of_the_mean_size": 3}}, "explaining_quantities": {"about": "These are for the first supercell, and the charges that came out stable, except those whose energy is only an estimate. Each functional relaxes from the last one's structure, and stops once it's predicted to gain under 8 meV more (16 in r²SCAN, after its first step), so distances may be a few hundredths of an Å off its own minimum, or still the last one's. One k-point can split bonds that should be equal, by as much as 6% for a soft centre in a narrow gap, and so a splitting of that size doesn't show a real distortion. A guest's move off its site may be false too. Orbitals are Kohn–Sham ones at the supercell's one k-point, which misses the band edges, and count from that functional's own valence-band top with no correction for the cell's charge, so they aren't transition levels. The nearest atoms needn't all be bonded.", "host_band_edges_on_r²SCAN's_structure_with_the_mean_potentials_aligned": {"r²SCAN": {"valence_band_top_eV": 0.0, "conduction_band_bottom_eV": 3.54}, "HSE06": {"valence_band_top_eV": -0.8, "conduction_band_bottom_eV": 3.83}}, "host_static_permittivity_in_r²SCAN_principal_values": [12.3, 12.3, 18.1], "r²SCAN": {"moments_and_shares": "within VASP's atomic spheres", "nearest_atoms_of_the_replaced_atom_Å": {"O": [1.93, 1.93, 1.93, 2.07, 2.07, 2.07]}, "by_charge": {"+2": {"nearest_atoms_Å": {"O": [2.04, 2.07, 2.08, 2.18, 2.18, 2.2]}, "guest_off_its_site_Å": 0.23, "largest_move_of_a_host_atom_Å": 1.84, "the_cell's_moment_μB": 0, "highest_filled_orbital": {"eV": 0.28, "percent_on_the_guest": 1}, "lowest_empty_orbital": {"eV": 3.39, "percent_on_the_guest": 1}}, "-1": {"nearest_atoms_Å": {"O": [2.09, 2.1, 2.16, 2.23, 2.23, 2.27]}, "guest_off_its_site_Å": 0.1, "largest_move_of_a_host_atom_Å": 0.31, "percent_of_the_trapped_carrier_on_the_guest": 2}, "-2": {"nearest_atoms_Å": {"O": [2.09, 2.09, 2.09, 2.25, 2.25, 2.25]}, "guest_off_its_site_Å": 0.07, "largest_move_of_a_host_atom_Å": 0.2, "the_cell's_moment_μB": 0, "highest_filled_orbital": {"eV": 0.36, "percent_on_the_guest": 1}, "lowest_empty_orbital": {"eV": 4.89, "percent_on_the_guest": 0}}}}, "HSE06": {"moments_and_shares": "Hirshfeld's and Voronoi's, in our DFT code", "nearest_atoms_of_the_replaced_atom_Å": {"O": [1.93, 1.93, 1.93, 2.07, 2.07, 2.07]}, "by_charge": {"+4": {"is_settled": false, "nearest_atoms_Å": {"O": [2.04, 2.11, 2.2, 2.28, 2.37, 2.49]}, "guest_off_its_site_Å": 0.49, "largest_move_of_a_host_atom_Å": 1.86, "the_cell's_moment_μB": 0, "highest_filled_orbital": {"eV": 0.03, "percent_on_the_guest": 1}, "lowest_empty_orbital": {"eV": 5.2, "percent_on_the_guest": 2}}, "+2": {"nearest_atoms_Å": {"O": [2.04, 2.08, 2.09, 2.2, 2.2, 2.23]}, "guest_off_its_site_Å": 0.23, "largest_move_of_a_host_atom_Å": 1.89, "the_cell's_moment_μB": 0, "highest_filled_orbital": {"eV": 0.2, "percent_on_the_guest": 2}, "lowest_empty_orbital": {"eV": 5.36, "percent_on_the_guest": 3}}, "+1": {"nearest_atoms_Å": {"O": [2.07, 2.09, 2.12, 2.21, 2.28, 2.41]}, "guest_off_its_site_Å": 0.36, "largest_move_of_a_host_atom_Å": 0.9, "the_cell's_moment_μB": 1, "moment_on_the_guest_μB": 0.01, "highest_filled_orbital": {"eV": 0.14, "percent_on_the_guest": 1}, "lowest_empty_orbital": {"eV": 2.33, "percent_on_the_guest": 3}}, "0": {"nearest_atoms_Å": {"O": [2.01, 2.05, 2.11, 2.2, 2.22, 2.4]}, "guest_off_its_site_Å": 0.26, "largest_move_of_a_host_atom_Å": 0.93, "the_cell's_moment_μB": 0, "highest_filled_orbital": {"eV": 0.21, "percent_on_the_guest": 2}, "lowest_empty_orbital": {"eV": 5.56, "percent_on_the_guest": 0}}, "-1": {"nearest_atoms_Å": {"O": [2.1, 2.11, 2.18, 2.25, 2.25, 2.29]}, "guest_off_its_site_Å": 0.1, "largest_move_of_a_host_atom_Å": 0.33, "the_cell's_moment_μB": 1, "moment_on_the_guest_μB": 0.01, "highest_filled_orbital": {"eV": 0.23, "percent_on_the_guest": 1}, "lowest_empty_orbital": {"eV": 2.03, "percent_on_the_guest": 2}}, "-2": {"nearest_atoms_Å": {"O": [2.1, 2.1, 2.1, 2.26, 2.26, 2.26]}, "guest_off_its_site_Å": 0.09, "largest_move_of_a_host_atom_Å": 0.21, "the_cell's_moment_μB": 0, "highest_filled_orbital": {"eV": 0.3, "percent_on_the_guest": 1}, "lowest_empty_orbital": {"eV": 6.02, "percent_on_the_guest": 0}}}}, "DD-RSH-CAM": {"moments_and_shares": "Hirshfeld's and Voronoi's, in our DFT code", "nearest_atoms_of_the_replaced_atom_Å": {"O": [1.93, 1.93, 1.93, 2.07, 2.07, 2.07]}, "by_charge": {"+4": {"is_settled": false, "nearest_atoms_Å": {"O": [2.04, 2.1, 2.17, 2.36, 2.37, 2.41]}, "guest_off_its_site_Å": 0.41, "largest_move_of_a_host_atom_Å": 1.9, "the_cell's_moment_μB": 0, "highest_filled_orbital": {"eV": 0.0, "percent_on_the_guest": 1}, "lowest_empty_orbital": {"eV": 6.62, "percent_on_the_guest": 2}}, "+3": {"nearest_atoms_Å": {"O": [2.03, 2.08, 2.13, 2.16, 2.21, 2.24]}, "guest_off_its_site_Å": 0.23, "largest_move_of_a_host_atom_Å": 1.9, "the_cell's_moment_μB": 1, "moment_on_the_guest_μB": 0.02, "highest_filled_orbital": {"eV": -0.02, "percent_on_the_guest": 1}, "lowest_empty_orbital": {"eV": 4.12, "percent_on_the_guest": 3}}, "+2": {"nearest_atoms_Å": {"O": [2.04, 2.08, 2.1, 2.19, 2.21, 2.23]}, "guest_off_its_site_Å": 0.21, "largest_move_of_a_host_atom_Å": 1.91, "the_cell's_moment_μB": 0, "highest_filled_orbital": {"eV": 0.2, "percent_on_the_guest": 1}, "lowest_empty_orbital": {"eV": 6.71, "percent_on_the_guest": 3}}, "+1": {"nearest_atoms_Å": {"O": [2.06, 2.08, 2.12, 2.2, 2.26, 2.42]}, "guest_off_its_site_Å": 0.32, "largest_move_of_a_host_atom_Å": 0.92, "the_cell's_moment_μB": 1, "moment_on_the_guest_μB": 0.02, "highest_filled_orbital": {"eV": 0.12, "percent_on_the_guest": 1}, "lowest_empty_orbital": {"eV": 4.12, "percent_on_the_guest": 4}}, "0": {"nearest_atoms_Å": {"O": [2.02, 2.05, 2.12, 2.19, 2.21, 2.41]}, "guest_off_its_site_Å": 0.26, "largest_move_of_a_host_atom_Å": 0.94, "the_cell's_moment_μB": 0, "highest_filled_orbital": {"eV": 0.17, "percent_on_the_guest": 1}, "lowest_empty_orbital": {"eV": 6.96, "percent_on_the_guest": 1}}, "-1": {"nearest_atoms_Å": {"O": [2.1, 2.11, 2.19, 2.25, 2.26, 2.26]}, "guest_off_its_site_Å": 0.09, "largest_move_of_a_host_atom_Å": 0.3, "the_cell's_moment_μB": 1, "moment_on_the_guest_μB": 0.02, "highest_filled_orbital": {"eV": 0.19, "percent_on_the_guest": 1}, "lowest_empty_orbital": {"eV": 4.01, "percent_on_the_guest": 4}}, "-2": {"nearest_atoms_Å": {"O": [2.11, 2.11, 2.11, 2.28, 2.28, 2.28]}, "guest_off_its_site_Å": 0.11, "largest_move_of_a_host_atom_Å": 0.23, "the_cell's_moment_μB": 0, "highest_filled_orbital": {"eV": 0.25, "percent_on_the_guest": 1}, "lowest_empty_orbital": {"eV": 7.34, "percent_on_the_guest": 0}}}}}, "structure": {"host": {"relaxed_in": "r²SCAN", "relaxed_by": "our DFT code", "cell": {"a": 4.986, "c": 13.444}, "sites": [["Ga", "12c", 0, 0, 0.1446], ["O", "18e", 0.3036, 0, 0.25]], "starting_structure": "a measured one from the Crystallography Open Database"}, "defect_in_r²SCAN": {"supercell_vectors_Å": [[-4.986, -8.635, 0.0], [-9.971, 0.0, 0.0], [-4.986, -2.878, -8.962]], "the_16_nearest_atoms_from_the_guest_by_charge_Å": {"+2": [["O", 0.96, 0.2, -1.79], ["O", -1.78, 0.33, -1.01], ["O", -0.62, -1.35, 1.46], ["O", 1.72, 0.09, 1.33], ["O", -0.71, 1.47, 1.45], ["O", 1.16, 1.49, -1.13], ["Ga", 0.15, 0.11, 2.62], ["Ga", -2.31, 1.54, 0.45], ["Ga", 0.07, -2.85, 0.63], ["O", -1.28, -2.67, -0.93], ["Ga", 2.68, 1.49, 0.56], ["Ga", -2.35, -1.26, -1.77], ["O", -1.58, 2.91, -0.95], ["Ga", -2.37, -1.36, 2.14], ["O", -0.79, -1.27, -3.16], ["O", 1.75, 0.25, -3.04]], "-1": [["O", 0.78, -1.77, -0.79], ["O", -1.94, 0.15, -0.79], ["O", 1.13, 1.66, -0.78], ["O", -0.82, 1.35, 1.58], ["O", 1.56, -0.02, 1.59], ["O", -0.81, -1.4, 1.59], ["Ga", -0.03, -0.03, 2.8], ["Ga", -2.47, 1.37, 0.67], ["Ga", -0.02, -2.84, 0.66], ["Ga", 2.48, 1.38, 0.76], ["Ga", 2.46, -1.49, -1.54], ["O", 3.2, 0.11, -0.73], ["Ga", -2.52, -1.45, -1.55], ["O", -1.75, 2.74, -0.74], ["Ga", -0.07, 2.94, -1.62], ["O", -1.56, -2.9, -0.73]], "-2": [["O", 0.82, -1.74, -0.81], ["O", 1.1, 1.58, -0.82], ["O", -1.92, 0.17, -0.81], ["O", -0.81, 1.37, 1.58], ["O", 1.59, 0.01, 1.58], ["O", -0.79, -1.39, 1.58], ["Ga", 0.0, 0.0, 2.78], ["Ga", 2.43, 1.41, 0.64], ["Ga", 0.01, -2.81, 0.64], ["Ga", -2.44, 1.4, 0.64], ["Ga", -2.5, -1.43, -1.57], ["Ga", 2.48, -1.45, -1.57], ["Ga", 0.01, 2.88, -1.57], ["O", -1.53, -2.88, -0.76], ["O", 3.26, 0.12, -0.76], ["O", -1.73, 2.76, -0.76]]}}}, "notes": {"on all the methods": ["Charges from +4 to −2 were calculated, in a supercell of 80 atoms whose images lie 10.0 Å apart. There, at one mean-value k-point, away from Γ, VASP relaxed 104 defect structures with PBEsol, and then, with r²SCAN, the best at each charge that the defect held. A relaxation stops, often at its first step in the second functional, once it is predicted to gain under 4 meV more in the first or 8 meV in the second (16 after its first step), and that gain is counted. One that runs out of steps may have up to 50 meV left. The size correction (after Kumagai and Oba) uses a static permittivity of 12.3 to 18.1 by axis. Of the structures in PBEsol, 52 began from random distortions, at charges of +3, +2, +1, 0 and −2, and 15 of these came to no usable end. Where PBEsol left other forms near the best there, the lowest few were relaxed in r²SCAN too. That stage found no clearly lower state that is counted.", "Only the nearest neighbours are listed, so longer bonds may be left out.", "Every value leaves out spin–orbit coupling, which in r²SCAN hardly changes the host's gap.", "The host was relaxed with its symmetry kept. On a coarser k-mesh that both codes took, VASP's gap with the supercell's PAW files differs from our DFT code's in HSE06 by −0.019 eV (−0.4%), and in DD-RSH-CAM by −0.041 eV (−0.7%). The conduction-band bottom is set by our DFT code's gap, so depths below it from VASP's cells would change by as much against VASP's own.", "DD-RSH-CAM's share of exact exchange comes from the electronic permittivity in r²SCAN, and wasn't made self-consistent. Fitted to the screening in the random-phase approximation on r²SCAN's bands, its inverse range is 1.53 Å⁻¹.", "The search can still miss a lower structure. In 91 settled defects of a random sample, twelve further random starting structures at each charge that they held lowered the least energy at some Fermi level by over 0.1 eV in 11, in r²SCAN's first supercell. The median of those falls was 0.4 eV (17% of the gap), and the largest 1.9 eV. Counting unstable charges too, 27 of 424 states fell by over 0.1 eV. This record's values include no such further random structures.", "To scale any error here, 0.1 eV is 2.2% of this crystal's gap in HSE06. The tests and other runs of ours that the methods' notes cite mostly used earlier builds of the programs."], "on r²SCAN": ["Aligned by the mean electrostatic potential, HSE06's valence-band top lies 0.80 eV below r²SCAN's, and its conduction-band bottom 0.29 eV above r²SCAN's, whose gap is 3.54 eV with the supercell's settings. Unless it is said below, a deep level stays put while those edges move, so its depth changes by that edge's shift.", "With r²SCAN, VASP also relaxed the states that are stable or nearly so in a larger supercell, of 190 atoms whose images lie 13.3 Å apart, and corrected them likewise. That changed their energies by +0.24 eV at +2, +0.07 eV at 0, 0.00 eV at −1 with the hole trapped, −0.04 eV at −1 with the hole trapped in another way and −0.12 eV at −2. The results include those changes, while the structures and the relaxation that follows a capture are the first cell's. Any other charge takes the change of the nearest one that was repeated without a trapped carrier. Counting from the valence-band top, the first cell alone gave (+2/−1) unsettled at 0.72 eV; (−1/−2) at 1.85 eV. A still larger cell might move (−1/−2) and the formation energy by up to as much again, either way.", "The level (+2/−1) isn't settled, since if the localised hole comes out too deep, it comes out too near the valence band. The crossing (+2/−2) doesn't depend on that, and lies 0.92 eV above the valence-band top. At the level (−1/−2) the hole is localised on a single O (one with 3 Ga and 1 Na neighbours). Its energy is taken from the orbital that it empties, in the distorted cell with that orbital filled, since r²SCAN would spread it out, and moves with the valence-band top from r²SCAN to HSE06.", "At a charge of −2, it has 6 O at 2.09 to 2.25 Å, where Ga had 6 O at 1.93 to 2.07 Å. At a charge of +2, it has 6 O at 2.04 to 2.20 Å, where Ga had 6 O at 1.93 to 2.07 Å, and one O atom has moved 1.8 Å off its site, and two O have formed a bond of 1.46 Å. At a charge of −1 the defect has the localised hole. 65% of its orbital is on one O, with 20% on another O nearby. The first O's 3 bonds to Ga, of 1.85 to 1.97 Å, lengthen by 0.08 Å, and its bond to Na, of 2.09 Å, lengthens by 0.06 Å.", "At a charge of 0 it or the atoms near it can rearrange, but the best such structure that was found misses being stable by 0.03 eV where it comes nearest: it has 6 O at 2.01 to 2.34 Å, where Ga had 6 O at 1.93 to 2.07 Å, and one O atom has moved 0.9 Å off its site, and two O have formed a bond of 1.51 Å.", "At a charge of −1 the defect can capture an electron from the conduction-band bottom, which frees 2.90 eV. The atoms then move, by 2.1 amu^½ Å in mass-weighted distance, and give 1.22 eV to phonons, so the emission peaks at 1.68 eV. Of that relaxation, 0.39 eV is the correction for the cell's size, mostly for the ions' polarisation beyond it. The motion and its forces are only those within the cell. By the forces that set off that motion, the phonons' mean energy is 64 meV, and so the Huang–Rhys factor is 19. That makes the band 0.66 eV wide at half its height in the cold, and 0.71 eV at 300 K. The two states' parabolas cross 0.57 eV up, which is the classical barrier to capture without light. Any error in HSE06's gap passes into these energies. Stiff modes rule the phonons' mean energy, so the Huang–Rhys factor is a lower bound. In our tests of an earlier version of this method in GaN, emission peaks were 0.15 to 0.9 eV too low, or 4 to 26% of its gap.", "These further numbers aren't settled. States at a charge of +3 and +1 aren't counted, since this method can't put a further, loosely held hole on the same footing as the trapped first one. If they are counted, then by r²SCAN's own states, at +4, +3, +2, +1, 0, −1 and −2, without the trapped one, (+3/+1) lies 0.41 eV above the valence-band top, and (+1/0) lies 1.01 eV above the valence-band top.", "The charge +1 came out stable among r²SCAN's own states, so the level that skips it may be false. By this method a hole also traps itself in the perfect crystal, by 0.56 eV, so no more than the rest of its depth binds it to the defect.", "These numbers aren't settled, and are only for information. Counted from the valence-band top, the runs put the level (+2/−1) at 0.64 eV.", "O₂ is taken as no richer than at 1000 K and 1 bar, and all else is at 0 K. With the Fermi level less than 0.98 eV below the conduction-band bottom its energy is below zero, so it would form until it had pushed the Fermi level back.", "HSE06 often makes so wide a gap too narrow, by a few tenths of an eV or, in the widest, by over 2 eV, so levels may lie further from one edge or both than is given, and one just inside the true gap may be missed. The edges' error also passes into the formation energies of charged states, and of those with a shallow or localised carrier.", "At a charge of +2, some of the holes are in a bond between the host's own O atoms. In r²SCAN the lowest such bond that we found in the perfect crystal, calculated likewise, has its own level (+2/0) 0.26 eV above the valence-band top. The perfect crystal wasn't tried with several such bonds, which may attract each other, so a level at which a second one forms may still be the host's.", "The chemical potentials rest on energies at 0 K in r²SCAN, by our DFT code, of the elements, the host and any competing phases, each relaxed within its symmetry and searched for lower magnetic states in small cells. Those phases were picked from lists of known and predicted crystals by earlier calculations and learned potentials' estimates, so one may have been missed. Unmeasured cells that seem to be only the host with a little of the guest weren't counted.", "By these energies, which may misrank them, this crystal lies at least 17 meV per atom above another form of its formula. Competing phases that are at least four fifths that formula were raised by as much for that part of their atoms, or that difference would count many times over.", "Between the charges +2 and −2 this Na's Bader charge changes by only 0.01 e, so the carriers that make that difference probably lie mostly on the host's atoms.", "This Na has no valence electron left to give once the defect's charge is −2, so at +2 the further holes are on the host's atoms."], "on HSE06": ["Our DFT code then relaxed the perfect cell and nine of the defect's structures in HSE06, on the same lattice. The perfect cell's atoms hardly moved. The valence-band top and the gap of 4.64 eV are HSE06's by our DFT code for the crystal's own cell, whose atoms were relaxed likewise, but on a k-mesh and with its symmetry kept. That hardly changed the gap.", "At a charge of +4, some of the holes are in a bond between the host's own O atoms. In HSE06 the lowest such bond that we found in the perfect crystal, calculated likewise, has its own level (+2/0) 0.39 eV above the valence-band top. The defect's state in HSE06 lies 0.07 eV higher than it would with such holes in such bonds far away (by that bond's energy in the first supercell), so they are taken as the host's, and that method counts no charge from +4 up. Whether a charge more positive than +2 is stable isn't known.", "At each structure's end our DFT code searched for a lower electronic state, with the net spin free. The atoms were held in that search, so it can miss a state that is lower only once they have moved. For the states that count it found none more than 0.03 eV lower.", "At a charge of −1 the defect was also relaxed from the structure and spin that it has in DD-RSH-CAM, which gave no clearly lower state that it holds tightly.", "With r²SCAN, VASP also relaxed the states that are stable or nearly so in a larger supercell, of 190 atoms whose images lie 13.3 Å apart, and corrected them likewise. That changed their energies by +0.24 eV at +2, +0.07 eV at 0, −0.04 eV at −1 and −0.12 eV at −2. HSE06 wasn't run in that cell, and its energies at those charges are given the same changes. A still larger cell might move a level by up to as much again, either way. Any other charge takes the change of the nearest one that was repeated without a trapped carrier. Where its own hole is spread and not trapped, that state takes the change of the one without it.", "As the Fermi level rises through the gap, the defect's charge seems to go from +4 to +2, then +1, then 0, then −1, then −2. (+4/+2) isn't settled, and came out 0.41 eV above the valence-band top and 4.23 eV below the conduction-band bottom. It takes more than one electron at once, but there the charge +3 lies 0.01 eV higher, so near that a negative U isn't shown. (+2/+1) lies 0.72 eV above the valence-band top and 3.92 eV below the conduction-band bottom. (+1/0) lies 0.86 eV above the valence-band top and 3.78 eV below the conduction-band bottom. (0/−1) lies 1.26 eV above the valence-band top and 3.38 eV below the conduction-band bottom. (−1/−2) lies 1.27 eV above the valence-band top and 3.37 eV below the conduction-band bottom.", "Counting from the valence-band top, the study from r²SCAN's energies, in the same gap, has (+2/−1) unsettled at 0.64 eV; (−1/−2) at 1.74 eV. That study's energy at a charge of −1 isn't plain r²SCAN's, whose self-interaction tends to spread a carrier. The trapped hole's energy is taken from its orbital, as calculated in the same structure without that carrier.", "At a charge of −2, it has 6 O at 2.10 to 2.26 Å, where Ga had 6 O at 1.93 to 2.07 Å. At a charge of −1, with one unpaired electron and 88% of the atoms' spin on two O, it has 6 O at 2.10 to 2.29 Å, where Ga had 6 O at 1.93 to 2.07 Å. At a charge of 0, it has 6 O at 2.01 to 2.40 Å, where Ga had 6 O at 1.93 to 2.07 Å, and lies 0.3 Å off the site, and one O atom has moved 0.9 Å off its site, and two O have formed a bond of 1.46 Å. At a charge of +1, with one unpaired electron and 88% of the atoms' spin on two O, it has 6 O at 2.07 to 2.41 Å, where Ga had 6 O at 1.93 to 2.07 Å, and lies 0.4 Å off the site, and one O atom has moved 0.9 Å off its site, and two O have formed a bond of 1.47 Å. At a charge of +2, it has 6 O at 2.04 to 2.23 Å, where Ga had 6 O at 1.93 to 2.07 Å, and one O atom has moved 1.9 Å off its site, and two O have formed a bond of 1.41 Å.", "The defect's own relaxation in HSE06 gained 1.93 eV at +4, 0.11 eV at +3, 0.14 eV at +2, 0.09 eV at +1, 0.05 eV at 0, 0.03 eV at −1 and 0.02 eV at −2. With self-interaction taken out, the study in r²SCAN traps a hole 1.74 eV from the valence-band top, at a charge of −1. Methods can differ by half an eV or more on such a carrier, even on one structure.", "At a charge of −1 the defect can capture an electron from the conduction-band bottom, which frees 3.37 eV. The atoms then move, by 2.2 amu^½ Å in mass-weighted distance, and give 1.33 eV to phonons, so the emission peaks at 2.04 eV. Of that relaxation, 0.35 eV is the correction for the cell's size, mostly for the ions' polarisation beyond it. The motion and its forces are only those within the cell. By the forces that set off that motion, the phonons' mean energy is 63 meV, and so the Huang–Rhys factor is 21. That makes the band 0.68 eV wide at half its height in the cold, and 0.74 eV at 300 K. The two states' parabolas cross 0.78 eV up, which is the classical barrier to capture without light. Any error in HSE06's gap passes into these energies. Stiff modes rule the phonons' mean energy, so the Huang–Rhys factor is a lower bound. This hybrid's light, as it's calculated here, wasn't checked against measurement.", "The charges +1 and −1 are stable by 0.07 eV at most, which is within this method's error, so they may not all be stable. In the study in r²SCAN, the last hole at a charge of +1 is bound hardly more deeply, if at all, than one that traps itself in the perfect crystal, which gains 0.56 eV with its self-interaction avoided. So it may belong or pass to the host, and that charge may not be stable. HSE06 often makes so wide a gap too narrow, by a few tenths of an eV or, in the widest, by over 2 eV, so levels may lie further from one edge or both than is given, and one just inside the true gap may be missed.", "The search can miss holes that are trapped on separate anions, and the hybrid was given a further start for them only where its notes say so, on one choice of atoms. So a state with several holes may lie lower than any here, by some tenths of an eV or more, which would move or add levels on the valence band's side.", "At a charge of +2, some of the holes are in a bond between the host's own O atoms. In HSE06 the lowest such bond that we found in the perfect crystal, calculated likewise, has its own level (+2/0) 0.39 eV above the valence-band top. To move two of the defect's holes into one far away would cost 0.81 eV at +2. The perfect crystal wasn't tried with several such bonds, which may attract each other, so a level at which a second one forms may still be the host's.", "This Na has no valence electron left to give once the defect's charge is −2, so at 0 and +2 the further holes are on the host's atoms."], "on DD-RSH-CAM": ["Our DFT code then relaxed the perfect cell and eight of the defect's structures in DD-RSH-CAM, on the same lattice. The perfect cell's atoms hardly moved. The valence-band top and the gap of 5.89 eV are DD-RSH-CAM's by our DFT code for the crystal's own cell, whose atoms were relaxed likewise, but on a k-mesh and with its symmetry kept. That hardly changed the gap. DD-RSH-CAM's share of exact exchange falls from 100% at short range to 25% at long range, which is the inverse of the crystal's electronic permittivity, and is half way between at 0.3 Å.", "At a charge of +4, some of the holes are in a bond between the host's own O atoms. In DD-RSH-CAM the lowest such bond that we found in the perfect crystal, calculated likewise, has its own level (+2/0) 1.29 eV above the valence-band top. The defect's state in DD-RSH-CAM lies 0.07 eV higher than it would with such holes in such bonds far away (by that bond's energy in the first supercell), so they are taken as the host's, and that method counts no charge from +4 up. Whether a charge more positive than +3 is stable isn't known.", "At each structure's end our DFT code searched for a lower electronic state, with the net spin free. The atoms were held in that search, so it can miss a state that is lower only once they have moved. For the states that count it found none more than 0.03 eV lower.", "With r²SCAN, VASP also relaxed the states that are stable or nearly so in a larger supercell, of 190 atoms whose images lie 13.3 Å apart, and corrected them likewise. That changed their energies by +0.24 eV at +2, +0.07 eV at 0, −0.04 eV at −1 and −0.12 eV at −2. DD-RSH-CAM wasn't run in that cell, and its energies at those charges are given the same changes. A still larger cell might move a level by up to as much again, either way. Any other charge takes the change of the nearest one that was repeated without a trapped carrier. Where its own hole is spread and not trapped, that state takes the change of the one without it.", "As the Fermi level rises through the gap, the defect's charge seems to go from +4 to +3, then +2, then +1, then 0, then −1, then −2. (+4/+3) isn't settled, and came out 1.21 eV above the valence-band top and 4.68 eV below the conduction-band bottom. (+3/+2) lies 1.40 eV above the valence-band top and 4.49 eV below the conduction-band bottom. (+2/+1) lies 1.65 eV above the valence-band top and 4.25 eV below the conduction-band bottom. (+1/0) lies 1.80 eV above the valence-band top and 4.10 eV below the conduction-band bottom. (0/−1) lies 1.99 eV above the valence-band top and 3.90 eV below the conduction-band bottom. (−1/−2) lies 2.29 eV above the valence-band top and 3.60 eV below the conduction-band bottom.", "Counting from the valence-band top, the study from r²SCAN's energies, in HSE06's gap of 4.6 eV, has (+2/−1) unsettled at 0.64 eV; (−1/−2) at 1.74 eV. That puts (−1/−2) 2.90 eV below HSE06's conduction-band bottom. That study's energy at a charge of −1 isn't plain r²SCAN's, whose self-interaction tends to spread a carrier. The trapped hole's energy is taken from its orbital, as calculated in the same structure without that carrier.", "At a charge of −2, it has 6 O at 2.11 to 2.28 Å, where Ga had 6 O at 1.93 to 2.07 Å. At a charge of −1, with one unpaired electron and 78% of the atoms' spin on one O, it has 6 O at 2.10 to 2.26 Å, where Ga had 6 O at 1.93 to 2.07 Å. At a charge of 0, it has 6 O at 2.02 to 2.41 Å, where Ga had 6 O at 1.93 to 2.07 Å, and lies 0.3 Å off the site, and one O atom has moved 0.9 Å off its site, and two O have formed a bond of 1.46 Å. At a charge of +1, with one unpaired electron and 67% of the atoms' spin on one O, it has 6 O at 2.06 to 2.42 Å, where Ga had 6 O at 1.93 to 2.07 Å, and lies 0.3 Å off the site, and one O atom has moved 0.9 Å off its site, and two O have formed a bond of 1.45 Å. At a charge of +2, it has 6 O at 2.04 to 2.23 Å, where Ga had 6 O at 1.93 to 2.07 Å, and one O atom has moved 1.9 Å off its site, and two O have formed a bond of 1.39 Å.", "The defect's own relaxation in DD-RSH-CAM gained 3.13 eV at +4, 0.26 eV at +3, 0.27 eV at +2, 0.16 eV at +1, 0.10 eV at 0, 0.54 eV at −1 and 0.03 eV at −2. With self-interaction taken out, the study in r²SCAN traps a hole 1.74 eV from the valence-band top, at a charge of −1. Methods can differ by half an eV or more on such a carrier, even on one structure.", "At a charge of −1 the defect can capture an electron from the conduction-band bottom, which frees 3.60 eV. The atoms then move, by 2.3 amu^½ Å in mass-weighted distance, and give 1.40 eV to phonons, so the emission peaks at 2.20 eV. Of that relaxation, 0.39 eV is the correction for the cell's size, mostly for the ions' polarisation beyond it. The motion and its forces are only those within the cell. By the forces that set off that motion, the phonons' mean energy is 61 meV, and so the Huang–Rhys factor is 23. That makes the band 0.69 eV wide at half its height in the cold, and 0.76 eV at 300 K. The two states' parabolas cross 0.86 eV up, which is the classical barrier to capture without light. Any error in DD-RSH-CAM's gap passes into these energies. Stiff modes rule the phonons' mean energy, so the Huang–Rhys factor is a lower bound. This hybrid's light, as it's calculated here, wasn't checked against measurement.", "The charges +1 and 0 are stable by 0.09 eV at most, which is within this method's error, so they may not all be stable. In the study in r²SCAN, the last hole at a charge of +1 is bound hardly more deeply, if at all, than one that traps itself in the perfect crystal, which gains 0.56 eV with its self-interaction avoided. So it may belong or pass to the host, and that charge may not be stable. In our tests on oxides of Zn, Cd or main-group metals, DD-RSH-CAM's gap was usually wider than the measured one, in nine of them by 0.7 eV on average. So this gap may be too wide, and levels may lie nearer one edge or both than is given.", "The search can miss holes that are trapped on separate anions, and the hybrid was given a further start for them only where its notes say so, on one choice of atoms. So a state with several holes may lie lower than any here, by some tenths of an eV or more, which would move or add levels on the valence band's side.", "At a charge of +3 or +2, some of the holes are in a bond between the host's own O atoms. In DD-RSH-CAM the lowest such bond that we found in the perfect crystal, calculated likewise, has its own level (+2/0) 1.29 eV above the valence-band top. To move two of the defect's holes into one far away would cost 0.36 eV at +3 (by that bond's energy in the first supercell) and 0.86 eV at +2. The perfect crystal wasn't tried with several such bonds, which may attract each other, so a level at which a second one forms may still be the host's.", "This Na has no valence electron left to give once the defect's charge is −2, so at 0 and +2 the further holes are on the host's atoms."]}, "run_times": ["HSE06 single point, with a search for lower states, in our DFT code (80 atoms): 11 s on one H200.", "HSE06 relaxation, with a search for lower states, in our DFT code, 11 runs (80 atoms): 208 to 1,474 s each on 8 vCPUs (AMD EPYC, Intel Xeon).", "HSE06 band edges of the host in our DFT code (10 atoms): 11 s on 16 vCPUs (AMD EPYC).", "HSE06 relaxation of the host's own cell in our DFT code (10 atoms): 19 s on 8 vCPUs (AMD EPYC).", "DD-RSH-CAM single point, with a search for lower states, in our DFT code (80 atoms): 27 s on one H200.", "DD-RSH-CAM relaxation, with a search for lower states, in our DFT code (80 atoms): 17 s on one H200.", "DD-RSH-CAM band edges of the host in our DFT code (10 atoms): 16 s on 16 vCPUs (AMD EPYC).", "DD-RSH-CAM relaxation of the host's own cell in our DFT code (10 atoms): 51 s on 8 vCPUs (AMD EPYC).", "DD-RSH-CAM band edges of the host in our DFT code (10 atoms): 34 s on 8 vCPUs (AMD EPYC).", "DD-RSH-CAM relaxation, with a search for lower states, in our DFT code, 9 runs (80 atoms): 557 to 3,800 s each on 8 vCPUs (AMD EPYC, Intel Xeon).", "HSE06 single point, with a search for lower states, in our DFT code (80 atoms): 99 s on 8 vCPUs (AMD EPYC).", "DD-RSH-CAM single point, with a search for lower states, in our DFT code (80 atoms): 203 s on 8 vCPUs (AMD EPYC).", "HSE06 single point of a reference in our DFT code, 2 runs (1 to 4 atoms): 18 to 37 s each on 8 vCPUs (AMD EPYC).", "r²SCAN single point, with a search for lower states, in our DFT code, 4 runs (80 atoms): 36 to 61 s each on 8 vCPUs (AMD EPYC, Intel Xeon).", "r²SCAN single point of a reference in our DFT code, 2 runs (1 to 4 atoms): 4 s each on 8 vCPUs (AMD EPYC)."]}